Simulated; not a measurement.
{"formula": "In3BiSe", "space_group": "P2_1/m", "property": "optical response and colour of a metal", "method": {"name": "r²SCAN+rVV10", "program": "dft", "known_error": "In our tests on 21 metals, its reflectance near 633 nm missed the measured one by 4 percentage points in the median, but by 19 to 28 in copper, TiN and AuAl₂, and in an earlier test by 38 in VN."}, "notes": ["The spectrum is that of independent particles, without local fields or spin–orbit coupling. The free electrons' damping isn't calculated, but taken as 0.1 eV. The transitions between bands are smeared by 0.1 eV, and their lifetimes, which would smooth peaks and dips, are left out.", "A reflectance is a flat surface's at normal incidence, and the colour is that of its mirror reflection in daylight. They and ε are means over polarisations. The film is free-standing and has that mean ε, and the sunlight is AM1.5G. The sphere is far smaller than the wavelength, and a value for a range is a mean over photon energy."], "caution": "Some of these results are doubtful; see the notes after them.", "structure": {"cell": {"a": 6.88, "b": 4.4, "c": 10.348, "beta": 107}, "sites": [["In", "2e", 0.0309, 0.25, 0.1896], ["In", "2e", 0.3118, 0.25, 0.5364], ["In", "2e", 0.6664, 0.25, 0.9767], ["Bi", "2e", 0.4709, 0.25, 0.2182], ["Se", "2e", 0.9736, 0.25, 0.6491]], "relaxed_in": "r²SCAN+rVV10", "starting_structure": "a calculated one from the Alexandria database"}, "values": {"unscreened_plasma_energy_of_free_electrons_eV": null, "polarisation_of_plasmon_and_onset": "none, as they are those of the mean ε", "lowest_plasmon_eV": null, "interband_onset_eV": null, "reflectance_percent": {"450 nm": 55, "550 nm": 53, "633 nm": 53, "650 nm": 53}, "permittivity_at_633_nm": {"ε1": 10, "ε2": 26}, "interband_ε2": {"0.5 eV": 9.9, "0.75 eV": 12, "1 eV": 23, "1.25 eV": 22, "1.5 eV": 24, "2 eV": 26, "3 eV": 20, "5 eV": 5.7}, "colour_CIELAB": {"L*": 78, "a*": -1, "b*": -2, "C*": 2}, "sunlight_absorbed_by_an_opaque_piece_percent": 47, "daylight_through_a_10_nm_film_percent": 17, "width_of_hyperbolic_range_eV": 0.0, "absorption_of_a_small_sphere_in_water_um2_per_um3": {"400 to 700 nm": 10, "700 to 1350 nm": 2.9}, "mean_interband_ε2_from_800_to_2500_nm": 19}, "ground_state": {"method": "r²SCAN+rVV10", "program": "dft", "energy_above_hull_meV_per_atom": 61, "magnetic_order": "none"}, "notes_on_the_results": {"notes": ["In this method it is a semimetal, whose few free carriers depend on how the Fermi level is smeared. Their plasma energy comes out about 0.3 eV, which is too rough to count as a value, and the plasmon gets none either.", "Up to 8 eV, the mean ε₂ of the transitions between bands has a local peak of 29 at 1.7 eV. It is already over 1 at 0.3 eV, the lowest energy that is looked at, so no onset is given.", "At 633 nm, by axis, ε is 7.4 + 33i nearly perpendicular to the ab plane, 11 + 21i at 9° from a and 13 + 23i along b. Depending on the polarisation, the reflectance runs from 47 to 60%, a contrast of 12 points by the unrounded values.", "The absorption of a small sphere of it in water has no strong, clear peak between 0.5 and 5 eV, but rises to 89 μm² per μm³ by 5 eV. The sphere's plasmon needs ε₁ near −3.5 and a small ε₂.", "From 2.50 eV to 3.11 eV, ε₁ is negative for one polarisation and positive for another. But to count as hyperbolic it has to be larger in size than ε₂ in both, and no such range is 0.05 eV wide. Within that stretch it comes nearest at 2.69 eV, where ε is −2.8 + 26i along c and 1.9 + 19i perpendicular to the bc plane.", "The remaining notes are on the crystal's structure and ground state.", "The ground state's bands, in r²SCAN+rVV10, touch or overlap only slightly, and that functional can close a real gap."]}, "run_times": {"this_property": ["r²SCAN+rVV10 single point with independent-particle optics (10 atoms, 120 k-points, 81 empty bands): 62 min on 4 vCPUs (AMD EPYC)."]}}